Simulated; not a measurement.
{"formula": "Na2OsBr6", "space_group": "P2_1/c", "property": "Bader charges", "method": {"name": "r²SCAN+rVV10, with Bader's analysis of the density", "program": "our DFT code", "known_error": "In our tests on over 100 crystals, our DFT code's and VASP's mean charges of an element differed by 0.01 e in the median, and by about 0.3 e at most, in perchlorates, where our DFT code's match a calculation with all the electrons."}, "notes": ["Sites are numbered by element in the order of the structure's list, and are given only where an element's atoms differ by 0.05 e or more.", "A Bader charge is not an oxidation state: in a salt it's usually smaller, and in an alloy it also counts how the atoms share the space.", "Our own script averages the atoms' charges, and gives any maximum of the density on a bond between two like atoms of a non-metal or metalloid to those atoms.", "The values leave out spin–orbit coupling.", "The remaining notes are on the crystal's structure and ground state.", "Without a U, the gap in r²SCAN+rVV10 of a compound with moments on an open d shell can be several times too narrow.", "The magnetic orders were compared without spin–orbit coupling, which is strong on Os, and can change which is lowest.", "r²SCAN+rVV10 can choose the wrong magnetic order, or give one to a crystal that really has none."], "caution": "The crystal's structure or ground state is in some doubt; see the notes after the results.", "structure": {"cell": {"a": 6.8, "b": 7.118, "c": 11.806, "beta": 122.62}, "sites": [["Na", "4e", 0.3045, 0.1004, 0.7681], ["Os", "2a", 0, 0, 0], ["Br", "4e", 0.1163, 0.0207, 0.2399], ["Br", "4e", 0.2227, 0.7039, 0.0506], ["Br", "4e", 0.3551, 0.1879, 0.0571]], "relaxed_in": "r²SCAN+rVV10", "starting_structure": "a calculated one from the Alexandria database"}, "values": {"mean_charges_e": {"Na": 0.88, "Os": 1.13, "Br": -0.48}, "charges_of_unlike_sites_e": {"Br1": -0.49, "Br2": -0.45, "Br3": -0.51}, "mean_basin_volumes_Å3": {"Na": 9.9, "Os": 15.5, "Br": 34.2}}, "ground_state": {"method": "r²SCAN+rVV10", "program": "our DFT code", "energy_above_hull_meV_per_atom": 7, "magnetic_order": "antiferromagnetic"}, "notes_on_the_results": {"notes": ["The remaining notes are on the crystal's structure and ground state.", "By the formula's charges, its Os has four 5d electrons, and in an octahedron spin–orbit coupling usually leaves such an ion with no moment (J = 0). So the real crystal may well have no moments on Os, and no order of them. In our tests K₂OsBr₆ and Ba₂YIrO₆ kept their moments even with the coupling, though both are really non-magnetic (Warzanowski et al., doi:10.1103/PhysRevB.108.125120, 2023; and Hammerath et al., arXiv:1707.06027, 2017)."]}, "run_times": {"this_property": ["Our DFT code, r²SCAN+rVV10 single point with Bader charges (36 atoms, 48 k-points, spin-polarised): 4.4 min on 16 vCPUs (Intel Xeon)."]}}